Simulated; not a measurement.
{"property": "binding of a point defect to a dislocation", "host": "GaSb", "host_structure": "zinc-blende", "dislocation": "30° Shockley partial", "burgers_vector": "1/6⟨112⟩, 2.50 Å long", "line": "⟨110⟩", "glide_plane": "{111}", "core": "Ga core", "form": "glide set, with its core atoms paired along the line", "defect": "Cd in place of Ga", "series": ["Substitutes for Ga, and its vacancy, at the 30° Shockley partial (Ga core) in GaSb, by defect", "Cd in place of Ga at the dislocations of GaSb, by dislocation"], "definition": "The defect's energy in the perfect crystal less that at its best place found at the core, each over the same cell without it, so that a positive value means attraction. The defect is defined by the atoms added and removed, and may take any shape. The main value has the Fermi level at the middle of each method's own gap, and on each side the charge that HSE06 makes stable there, among those found. The cores' own bands keep their filling.", "cell": "A periodic cell of 576 atoms, 17.3 Å long along the line, has two straight dislocations of opposite sign, joined by a ribbon of intrinsic stacking fault. Each lies 21 Å from the nearest other, and the cell was strained to cancel its mean stress, except along the line. The two cores are chemically unlike, and can carry opposite charges, which shifts each one's electrostatic potential. One dislocation takes the defect.", "method": "Plane-wave PAW DFT in our DFT code, at 0 K, with no vibrations or spin–orbit coupling. Every run has a cutoff of 330 eV (the middle of its fade, and below the program's default for many elements), with our DFT code's larger frozen core for Sb, and Gaussian smearing of 0.01 eV. r²SCAN relaxed the structures, at its own lattice. The values in HSE06 and a dielectric-dependent r²SCAN hybrid (6.4% exact exchange, which is 1/ε∞ in r²SCAN) are single points on those. Each supercell's energy follows our DFT code's search for lower electronic states, magnetic ones included. The reference is a perfect supercell of 576 atoms with the same length along the line. Forces are under 0.02 eV/Å, at the k-point (¼, ¼, ¼). Charged cells have Kumagai and Oba's correction, with r²SCAN's static permittivity (a mean of 16.8), and the two cells are aligned by the potential at the atoms farthest from the cores. A charge counts only where our own test finds its carriers bound to the defect, and not spread through the cell or along a core. A carrier that only a hybrid's own relaxation would trap is missed.", "search": "At the core the learned potential PET-MAD made 62 relaxations, from unlike sites and from random leaps. At each charge of the main search another learned potential relaxed 42 starts. DFT relaxed 19 structures: the lowest of those and some sites picked for their strain or bonding, and at other charges its own lowest and some with a bond opened. The perfect crystal was searched likewise, with 3 in DFT.", "known_errors": "This kind of calculation missed its small check against measurements. In Si, r²SCAN binds neutral O 44% and neutral B 90% more strongly than measured, and neutral Au 53% more weakly, though measurements average over sites. A weaker check of sites, mostly against images of nitride alloys, passed with 9 of 10: in eight cases in GaN, AlN and diamond (four from one experiment) r²SCAN puts the solute on the observed side of the core, as its size alone would, and in GaN it picks the dislocation that gathers more Al, but not the one that gathers more Mg. Binding energies in other hosts, and the charge levels, are unchecked. In 15 repeats, a cell with 1.8 times the atoms changed r²SCAN's binding by 0.025 eV (3%) on average, and by up to 0.08 eV (20%) for a charged dopant in GaAs. In 5, a longer line changed it by 0.016 eV (1%) on average. In 29 random cases, two searches from different seeds, one twice as wide and neither with exchanges of atoms, gave main values within 0.05 eV in 25. For a vacancy and an interstitial in SiC they differed by 0.6 and 0.7 eV (19 and 66%). In 6 cases the energy at some charge differed by over 0.1 eV, so the other charges and the levels are less sure. On 67 bindings in 14 semiconductors, r²SCAN in VASP differed by 0.024 eV (2%) on average, and at most by 0.18 eV (43%), for Cu in InP. That leaves out five in which VASP ended in another spin state, and those in which it gave no value. In 58 tests of r²SCAN, PBEsol and RPBE on small cells, these settings gave forces within 0.5% of those at 600 eV with the default cores.", "doubts": ["A charged defect's binding here includes the electrostatic potential of a charged line, which depends on the distance to the other core, and in a real crystal on its screening.", "Some of these results are doubtful; see the notes after them."], "charge": {"at_the_core": -1, "in_the_perfect_crystal": -1}, "binding_energy_eV": {"r²SCAN": 0.18, "HSE06": 0.18, "dielectric-dependent r²SCAN hybrid": 0.18}, "agreement": "All find attraction. They span 0.00 eV, or 0% of their mean size.", "by_charge": {"+3": {"r²SCAN at the core": "3 Sb at 2.70–2.71 Å, 0.0 μB, but not stable while the clean core is neutral, so the core itself may hold these carriers", "r²SCAN in the perfect crystal": "not calculated"}, "+2": {"r²SCAN at the core": "leaves holes in a band", "r²SCAN in the perfect crystal": "not calculated"}, "+1": {"r²SCAN at the core": "3 Sb at 2.69–2.71 Å, 0.0 μB", "r²SCAN in the perfect crystal": "leaves holes in a band"}, "0": {"r²SCAN at the core": "leaves holes in a band", "r²SCAN in the perfect crystal": "leaves holes in a band"}, "−1": {"r²SCAN at the core": "4 Sb at 2.79–2.81 Å, 0.0 μB", "r²SCAN in the perfect crystal": "4 Sb at 2.75 Å, 0.0 μB", "binding_eV": {"r²SCAN": 0.18, "HSE06": 0.18}}}, "charge_levels": {"about": "Transitions between the charges that count, in eV above the perfect crystal's valence edge, so with no shallow, hydrogen-like ones. HSE06 has only the charges that r²SCAN makes stable in or near its gap, at the core or in the crystal. The core's are given only within the window in which the clean core stays neutral, as judged by the clean array's bands and by opening a bond to trap two carriers.", "r²SCAN": {"crystal's_gap": 0.42, "in_the_perfect_crystal": "none found", "window": [0.09, 0.36], "at_the_core": "none found", "binding_eV_with_the_Fermi_level_at_the_window's_ends": [0.18, 0.18]}, "HSE06": {"crystal's_gap": 0.78, "in_the_perfect_crystal": "none found", "window": [0.1, 0.69], "at_the_core": {"+1/−1": 0.27}, "binding_eV_with_the_Fermi_level_at_the_window's_ends": [0.52, 0.18]}}, "by_place": {"about": "r²SCAN's binding at each unlike place that it relaxed, with the charge −1 there and in the perfect crystal. It leaves out 1 where the defect didn't hold that charge or the other dislocation changed, which may be lower.", "columns": ["x from the core's middle (Å)", "y", "the clean site's volume (% over the crystal's)", "nearest atoms", "binding (eV)"], "rows": [[1.9, -3.1, 5.0, "4 Sb at 2.79–2.81 Å", 0.18], [2.0, -3.2, 3.8, "4 Sb at 2.78–2.81 Å", 0.15], [-1.9, -3.1, 3.6, "4 Sb at 2.75–2.81 Å", 0.1], [-11.2, 11.0, 0.1, "4 Sb at 2.75 Å", 0.02, "between the dislocations"], [0.2, 0.5, -5.2, "1 Ga + 3 Sb at 2.61–2.79 Å", -0.42], [0.0, 0.6, -4.7, "1 Ga + 3 Sb at 2.62–2.78 Å", -0.44]]}, "structures_in_r²SCAN": {"about": "Of the main states. Atoms are given in Å from the guest, with z along the line, and at the core y normal to {111}. The crystal's nearest neighbours are 2.66 Å apart. A Löwdin charge depends on its basis, and suits only a comparison of the two places.", "clean_core": {"period_ang": 8.67, "in_8.67_ang_of_line": {"rings_of_3_4_5_or_7_atoms": {"5": 3}, "atoms_without_their_four_usual_neighbours": {"Ga bonded to 1 Ga and 3 Sb": 2}}, "shortest_and_longest_bonds_ang": {"Ga–Sb": [2.61, 2.76], "Ga–Ga": [2.51, 2.51]}, "least_and_greatest_bond_angle_deg": [87, 130]}, "at_the_core": {"ang_from_the_core's_middle": 3.7, "side": "away from the extra half-plane (stretched)", "clean_site's_Voronoi_volume_percent_over_the_crystal's": 5.0, "clean_site's_neighbours": {"Sb": 4}, "electron's_potential_energy_at_the_clean_site_over_the_far_atoms'_eV": 0.03, "nearest_atoms": "4 Sb at 2.79–2.81 Å", "ang_off_its_site": 0.06, "host_atoms_that_moved_over_0.3_bonds": 0, "Lowdin_charge_e": 1.18, "moment_added_to_the_cell_muB": 0.0, "charge_correction_eV": 0.04, "atoms": ["Cd 0.00 0.00 0.00", "Sb 1.36 -1.00 -2.21", "Sb 1.40 -0.97 2.21", "Sb 0.25 2.72 0.57", "Sb -2.61 -0.88 -0.55", "Ga 1.54 3.54 -1.59", "Ga -3.87 -0.04 1.58", "Ga 0.14 -0.06 4.34", "Ga 0.13 -0.07 -4.35", "Ga 1.32 -3.60 2.09", "Ga -2.55 -3.53 -0.40", "Ga 3.86 -0.10 -2.09", "Ga 1.31 -3.63 -2.29", "Ga 3.91 -0.11 2.29", "Ga -1.88 3.79 1.74", "Sb -2.45 -0.84 3.82", "Sb 0.47 2.55 -3.86", "Ga 1.72 3.48 2.62", "Ga -3.89 -0.01 -2.76"]}, "in_the_perfect_crystal": {"nearest_atoms": "4 Sb at 2.75 Å", "ang_off_its_site": 0.0, "host_atoms_that_moved_over_0.3_bonds": 0, "Lowdin_charge_e": 1.2, "moment_added_to_the_cell_muB": 0.0, "charge_correction_eV": 0.04, "atoms": ["Cd 0.00 0.00 0.00", "Sb 1.30 -0.92 2.24", "Sb 1.30 -0.92 -2.24", "Sb 0.00 2.75 0.00", "Sb -2.60 -0.92 0.00", "Ga 0.03 -0.02 4.35", "Ga 0.03 -0.02 -4.35", "Ga -3.79 -0.02 -2.16", "Ga -3.79 -0.02 2.16", "Ga -2.54 -3.54 0.00", "Ga -1.24 3.58 -2.16", "Ga -1.24 3.58 2.16", "Ga 2.50 3.58 0.00", "Ga 1.28 -3.54 -2.20", "Ga 1.28 -3.54 2.20", "Ga 3.77 -0.02 2.20", "Ga 3.77 -0.02 -2.20"]}}, "notes_on_the_results": {"doubts": ["Our DFT code warned of gap_may_close in HSE06 and the dielectric-dependent r²SCAN hybrid."]}, "run_times": ["r²SCAN relaxation of the host alone in the dipole's cell, with a search for lower electronic states, in our DFT code (576 atoms): 65 s on one H100.", "a search of a defect's sites and shapes, with the learned potential PET-MAD, 2 runs (576 atoms): 130 to 141 s each on 16 vCPUs (Intel Xeon).", "r²SCAN relaxation of the defect in the dipole's cell, with a search for lower electronic states, in our DFT code, 19 runs (576 atoms): 60 to 207 s each on one H100.", "relaxations with a learned potential, and not DFT, 8 runs (576 atoms): 2 to 7 s each on one shared H100.", "r²SCAN relaxation of the host after the guest has left, in the dipole's cell, with a search for lower electronic states, in our DFT code, 2 runs (576 atoms): 95 to 110 s each on one H100.", "HSE06 single point of the defect in the dipole's cell, with a search for lower electronic states, in our DFT code, 2 runs (576 atoms): 130 to 135 s each on one H100.", "HSE06 single point of the host alone in the dipole's cell, with a search for lower electronic states, in our DFT code (576 atoms): 136 s on one H100.", "r²SCAN relaxation of carriers that the clean core traps, in the dipole's cell, with a search for lower electronic states, in our DFT code, 2 runs (576 atoms): 66 to 72 s each on one H100.", "HSE06 single point of carriers that the clean core traps, in the dipole's cell, with a search for lower electronic states, in our DFT code (576 atoms): 133 s on one H100.", "dielectric-dependent r²SCAN hybrid single point of the defect in the dipole's cell, with a search for lower electronic states, in our DFT code (576 atoms): 180 s on one H100.", "dielectric-dependent r²SCAN hybrid single point of the host alone in the dipole's cell, with a search for lower electronic states, in our DFT code (576 atoms): 178 s on one H100.", "r²SCAN relaxation of the host alone in the perfect supercell, with a search for lower electronic states, in our DFT code (576 atoms): 57 s on one H100.", "r²SCAN relaxation of the defect in the perfect supercell, with a search for lower electronic states, in our DFT code, 3 runs (576 atoms): 59 to 128 s each on one H100.", "HSE06 single point of the defect in the perfect supercell, with a search for lower electronic states, in our DFT code (576 atoms): 134 s on one H100.", "HSE06 single point of the host alone in the perfect supercell, with a search for lower electronic states, in our DFT code (576 atoms): 136 s on one H100.", "dielectric-dependent r²SCAN hybrid single point of the defect in the perfect supercell, with a search for lower electronic states, in our DFT code (576 atoms): 165 s on one H100.", "dielectric-dependent r²SCAN hybrid single point of the host alone in the perfect supercell, with a search for lower electronic states, in our DFT code (576 atoms): 161 s on one H100."]}